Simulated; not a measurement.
{"property": "adsorption energy", "adsorbate": "SiCl4", "adsorbate_name": "silicon tetrachloride", "adsorbate_formula": "Cl4Si", "surface": "bare θ-TaN(0001), ending in Ta", "series": ["Adsorption of the chlorosilanes on bare θ-TaN(0001), ending in Ta, changing the number of Cl", "Adsorption of the compounds SiX4 on bare θ-TaN(0001), ending in Ta, changing the ligands", "Adsorption of the compounds MCl4 on bare θ-TaN(0001), ending in Ta, changing the central atom M", "Adsorption of SiCl4 on the bare close-packed faces of TiN, TaN and WC, changing the compound"], "definition": "The energy of the slab with one adsorbate, less those of the relaxed clean slab and the free adsorbate, so that a negative one means binding. It has no zero-point, thermal or spin–orbit term.", "method": "Plane-wave PAW DFT, with a dipole correction and Gaussian smearing of 0.2 eV, extrapolated to none. r²SCAN+rVV10 relaxed the slabs at a cutoff of 570 eV with a shifted 2×2 mesh, and their energies are single points with a shifted 3×3 mesh. rev-vdW-DF2 and vdW-DF2 each relaxed the lowest structure and its references again, with no search of its own (so a looser form may be lower in it) and with the slab scaled to its own lattice, at 510 eV (570 for vdW-DF2). The free adsorbate is in a box, at Γ with 0.01 eV of smearing. The DFT code's cutoffs are the middle of a smooth edge, and its single points have its search for lower electronic states. The slab's runs have no spin.", "slab": "The slab was cut from the bulk crystal, with 7 atomic layers, and Ta outermost on both sides. The lowest 3 are held at the bulk's places. Its cell has 48 Ta and 36 N, and one adsorbate on one side, which is 1.12 per nm².", "search": "The learned potential PET-MAD with D3 and another learned potential proposed poses from 208 starts and 48 further moves. DFT took a few steps in 13 trials, and went on to relax 6. The search was for the whole molecule, and didn't look for its reactions, whose products may lie much lower. Starts were put in contact, so a barrier may lie between the gas and a structure here.", "known_errors": "Against 5 measured energies of small molecules on RuO₂, IrO₂ and TiN, r²SCAN+rVV10 failed our check. It missed them by 0.47 eV on average (41% of their mean), mostly binding too strongly. The other methods' errors in the energies were 31% in rev-vdW-DF2, 17% in vdW-DF2 and 36% in RPBE. None of those adsorbates had Cl or Si. Against the RPA on its own structures, on Cu, Ru, Mo and TiN, r²SCAN+rVV10 bound molecules more strongly by 0.42 eV on average (44%, in 38 cases), and atoms and radicals by 0.45 eV (12%, in 17). rev-vdW-DF2 did so by 21% and 13%. In 70 random cases, two searches that were at least as thorough as this one differed by over 0.05 eV in five (by up to 1.2 eV, or about 50%), and in a sixth only one of them found a minimum with the molecule whole. So a lower structure is missed in a few per cent or more. In 25 cases, 1.3 to 2 times the area moved the energy by 0.02 eV on average (1%), and 0.19 at most. On ten metallic faces two more held layers moved CO's and O's energies by 0.06 eV on average (2%), and by 0.13 at most.", "notes": ["θ-TaN has the structure of WC, and isn't the usual hexagonal phase, ε. Barrier films are mostly cubic or amorphous.", "The energies here count from a higher, metastable form."], "adsorption_energy_eV": {"r²SCAN+rVV10": -0.79, "rev-vdW-DF2": null, "vdW-DF2": null}, "why_null": {"rev-vdW-DF2": "It didn't keep this form in that functional. It is split into ClSi (bonded to the surface's Ta) and 3 × Cl (bonded to the surface's Ta). Within the adsorbate 3 Si–Cl bonds opened.", "vdW-DF2": "It didn't keep this form in that functional. It is split into Cl3Si (bonded to the surface's Ta) and Cl (bonded to the surface's Ta). Within the adsorbate 1 Si–Cl bond opened."}, "lower_product_from_another_start": {"about": "So in r²SCAN+rVV10 the whole adsorbate is at best metastable. The barrier to this wasn't calculated and may be high, and other products may lie lower.", "binding": "It is split into ClSi (bonded to the surface's Ta) and 3 × Cl (bonded to the surface's Ta). Within the adsorbate 3 Si–Cl bonds opened.", "energy_from_the_same_zero_eV": {"r²SCAN+rVV10": -7.72, "rev-vdW-DF2": -7.02, "vdW-DF2": -5.87}}, "log10_of_the_desorption_rate_per_s": {"about": "Only an estimate, which takes the binding energy for the barrier. Its prefactor of 1e16 per second is assumed, and could be off by two or three powers of ten. Each 0.1 eV of error in the energy is about another, and r²SCAN+rVV10 mostly binds too strongly, so the true rate is probably higher. A reaction may come first.", "150 °C": {"r²SCAN+rVV10": 7}, "300 °C": {"r²SCAN+rVV10": 9}}, "in_r²SCAN+rVV10": {"geometry": {"about": "A bond here is a distance within 0.4 Å of the sum of two covalent radii, or 0.3 Å with H.", "binding": "3 of its Cl are each bonded to 1 Ta of the surface.", "bonds_to_the_surface": {"adsorbate Cl (which had bonds to 1 Si) to surface Ta (which had 3 N among its neighbours)": {"ang": [2.69, 2.7, 2.7], "bond_index_ICOBI": [0.29, 0.29, 0.29]}}, "height_of_its_lowest_Cl_over_the_outermost_Ta_ang": 2.73, "its_most_changed_bonds_free_and_adsorbed_ang": {"Si–Cl": [[2.022, 2.058], [2.022, 2.054], [2.022, 2.054], [2.022, 2.027]]}, "largest_move_in_the_slab_but_for_H_ang": {"Ta": 0.07}, "shortest_distance_to_its_periodic_images_ang": 7.45}, "parts_of_the_energy_eV": {"straining_the_slab": 0.12, "straining_the_adsorbate": 0.04, "joining_the_two_in_those_shapes": -0.95}, "rVV10's_term_within_the_whole_eV": -0.55, "bader_charges_e": {"net_on_the_adsorbate's_atoms": -0.27, "at_its_closest_bonds_before_and_after": {"adsorbate Cl (which had bonds to 1 Si)": [-0.76, -0.81], "surface Ta (which had 3 N among its neighbours)": [0.79, 0.87]}}, "dipole_of_the_free_adsorbate_debye": 0.0, "work_function_clean_and_covered_eV": [5.23, 4.01], "d_band_centre_of_the_clean_site_from_the_fermi_level_eV": {"Ta": 1.42}, "vibrations": {"about": "Harmonic and unscaled. The slab is fixed but for atoms bonded to the adsorbate (unless 6.5 or more times as heavy as their partner), so some modes are partly the slab's. The zero-point change is with all of it fixed. The adsorbed list has only modes with over 12% of their kinetic energy on the adsorbate. Modes against the surface are rough, and those under 100 cm⁻¹ aren't listed.", "free_per_cm": [614, 611, 611, 416, 218, 218, 218, 145, 145], "adsorbed_per_cm": [582, 544, 540, 349, 190, 189, 170, 165, 164, 157, 146], "change_of_zero_point_energy_on_adsorption_eV": 0.01}, "other_relaxed_structures": [{"binding": "1 of its Cl is bonded to 3 Ta of the surface; 1 of its Cl is bonded to 1 Ta of the surface.", "closest_bonds": ["adsorbate Cl (which had bonds to 1 Si) to surface Ta (which had 3 N among its neighbours), 2.63 Å", "adsorbate Cl (which had bonds to 1 Si) to surface Ta (which had 3 N among its neighbours), 2.65 Å"], "energy_from_the_same_zero_eV": -0.65}], "structure": {"about": "In Å, from the slab's nearest atom, with z along the outward normal.", "cell_ang": [[10.15, 0.0, 0.0], [-5.075, 8.79, 0.0], [0.0, 0.0, 30.0]], "adsorbate": ["Si 0.86 1.48 3.40", "Cl 0.85 1.48 5.43", "Cl 2.78 1.49 2.69", "Cl -0.11 -0.18 2.68", "Cl -0.11 3.16 2.69"], "nearest_atoms_of_the_slab": ["Ta 0.00 0.00 0.00", "Ta 0.00 2.99 0.00", "Ta 2.59 1.49 0.00", "Ta 0.02 -2.92 -0.06", "Ta -2.54 -1.44 -0.06", "Ta -2.54 4.43 -0.06", "Ta 5.11 0.02 -0.06", "Ta 0.02 5.91 -0.06", "Ta 5.11 2.97 -0.06", "Ta -2.55 1.49 -0.07"]}}, "orbital_levels_from_the_vacuum_eV": {"about": "An empty level within 1.2 eV of the vacuum is left out.", "r²SCAN+rVV10": {"free_adsorbate": {"highest_filled": -8.47, "lowest_empty": -1.39}}}, "runs_below": "They are those on the slab with its adsorbate, and any that ran out of memory. The references' had like inputs, and are left out with their warnings. The first steps were stopped after six on purpose, which the DFT code can call a failure.", "run_times": ["relaxations with a learned potential, and not DFT (89 atoms): 21 s on one shared H100.", "search for poses with the learned potential PET-MAD-S 1.6.0 and D3 (89 atoms): 494 s on 16 vCPUs (Intel Xeon).", "r²SCAN+rVV10 first steps from several poses in the DFT code, 4 runs (89 atoms): 636 to 1,025 s each on 8 vCPUs (AMD EPYC, Intel Xeon).", "r²SCAN+rVV10 relaxation, 5 runs (89 atoms): 156 to 1,440 s each on 8 vCPUs (AMD EPYC).", "r²SCAN+rVV10 forces at displaced structures, for vibrations, in the DFT code (89 atoms): 3,545 s on 8 vCPUs (AMD EPYC).", "run in the DFT code that needed more memory, 2 runs: 762 to 1,832 s each on 8 vCPUs (AMD EPYC, Intel Xeon).", "r²SCAN+rVV10 single point (89 atoms): 823 s on 16 vCPUs (AMD EPYC).", "r²SCAN+rVV10 single point, 3 runs (89 atoms): 1,413 to 1,518 s each on 8 vCPUs (Intel Xeon).", "rev-vdW-DF2 relaxation, 2 runs (89 atoms): 411 to 1,209 s each on 8 vCPUs (Intel Xeon).", "rev-vdW-DF2 single point, 2 runs (89 atoms): 130 to 146 s each on 8 vCPUs (AMD EPYC).", "vdW-DF2 relaxation, 2 runs (89 atoms): 411 to 589 s each on 8 vCPUs (AMD EPYC).", "vdW-DF2 single point, 2 runs (89 atoms): 178 to 182 s each on 8 vCPUs (AMD EPYC)."]}